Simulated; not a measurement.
{"formula": "Na3DyCl6", "space_group": "P2_1/c", "property": "point defect", "of": {"defect": "Ca on Dy's site"}, "method": {"name": "HSE06 supercell at one k-point, with the atoms held where r²SCAN+rVV10 left them after a search in PBEsol, and corrected for its size", "program": "VASP 6.6.1, with our DFT code for the band gap and the permittivities, and pydefect 0.10.1 for the correction", "known_error": "Only two deep acceptors' levels were checked, which were 0.06 and 0.13 eV deeper than measured; it binds localised holes less deeply than our study in r²SCAN, by up to 2 eV in the widest gaps."}, "notes": ["Charges from +3 to −1 were calculated, in a supercell of 60 atoms whose images lie 9.9 Å apart. There, at one mean-value k-point, away from Γ, VASP relaxed 19 defect structures with PBEsol, and then, with r²SCAN+rVV10, the best at each charge that the defect held. A relaxation stops, often at its first step in the second functional, once it is predicted to gain under 4 meV more in the first or 8 meV in the second, and that gain is counted. One that runs out of steps may have up to 50 meV left. The size correction (after Kumagai and Oba) uses a static permittivity taken as 7 to 40 by axis. In our DFT code's perturbation theory with r²SCAN a polar vibration is too near zero in frequency to fix the permittivity, and that vibration is taken as real and very soft.", "Only the nearest neighbours are listed, so longer bonds may be left out.", "The remaining notes are on the crystal's structure and ground state.", "Dy is calculated as trivalent, with its 4f electrons held in the core, so their moment and levels are left out. Its PAW file is pslibrary's, regenerated with an added f projector that was set by agreement with VASP.", "The gap in r²SCAN+rVV10 is usually too narrow, but the 4f levels that are left out, above all Pr's and Tb's, can really lie inside a wide gap, and make the real one narrower still."], "caution": "Some of these results are doubtful; see the notes after them.", "structure": {"cell": {"a": 6.7, "b": 7.226, "c": 11.932, "beta": 122.89}, "sites": [["Na", "2a", 0, 0, 0], ["Na", "4e", 0.2077, 0.0882, 0.7418], ["Dy", "2d", 0.5, 0, 0.5], ["Cl", "4e", 0.1114, 0.1802, 0.4313], ["Cl", "4e", 0.2518, 0.6917, 0.4205], ["Cl", "4e", 0.4052, 0.0625, 0.2576]], "relaxed_in": "r²SCAN+rVV10", "starting_structure": "a measured one from the Crystallography Open Database"}, "values": {"host_band_gap_eV": 6.77, "stable_charges": [0, -1], "further_charges_may_be_stable": true, "transition_levels": [{"charges": "0/-1", "above_valence_band_eV": 0.93, "below_conduction_band_eV": 5.84}]}, "ground_state": {"method": "r²SCAN+rVV10", "program": "our DFT code", "energy_above_hull_meV_per_atom": 7, "magnetic_order_without_4f_moments": "none"}, "notes_on_the_results": {"notes": ["VASP then ran HSE06 on two of the defect's structures and on the perfect cell, with the atoms held. Those are the states that were stable in r²SCAN or might become so, and the hybrid hasn't tested any other charge. The valence-band top is the perfect cell's highest level, moved by r²SCAN's step from its k-point to the true top, and the gap of 6.8 eV is HSE06's by our DFT code. The 4f electrons of Dy are held in the core, so any band edge, level or trapping that they would bring is left out.", "As the Fermi level rises through the gap, the defect's charge goes from 0 to −1. (0/−1) lies 0.93 eV above the valence-band top and 5.84 eV below the conduction-band bottom. No positive state was found to be stable in the gap (but no starting structure put a second hole into the first one's distortion).", "Counting from the valence-band top, the study from r²SCAN+rVV10's energies, in the same gap, has (0/−1) at 1.89 eV. That study's energy at a charge of 0 isn't plain r²SCAN's, whose self-interaction tends to spread a carrier. The trapped hole's energy is taken from its orbital, as calculated in the same structure without that carrier.", "At a charge of −1, it has 6 Cl at 2.68 to 2.73 Å, where Dy had 6 Cl at 2.61 to 2.64 Å. At a charge of 0, with one unpaired electron and 97% of the atoms' spin on two Cl, it has 6 Cl at 2.63 to 2.88 Å, where Dy had 6 Cl at 2.61 to 2.64 Å, and lies 0.5 Å off the site, and 2 Cl atoms have moved 0.6 to 0.7 Å off their sites.", "With self-interaction taken out, the study in r²SCAN traps a hole 1.89 eV from the valence-band top, at a charge of 0. Methods can differ by half an eV or more on such a carrier, even on one structure.", "HSE06 often makes so wide a gap too narrow, by a few tenths of an eV or, in the widest, by over 2 eV, so levels may lie further from one edge or both than is given, and one just inside the true gap may be missed."]}, "run_times": {"this_property": ["Our DFT code, r²SCAN single point (20 atoms, 24 k-points): 13 s on 4 vCPUs (Intel Xeon).", "Our DFT code, r²SCAN single point (20 atoms, 90 k-points): 13 s on 16 vCPUs (Intel Xeon).", "Our DFT code, r²SCAN single point with band energies, 2 runs (20 atoms, 24 k-points): 7 s (bands at 51 k-points) and 10 s (bands at 24 k-points) on 16 vCPUs.", "Our DFT code, r²SCAN single point with band energies (20 atoms, 40 k-points, bands at 4 k-points): 23 s on 4 vCPUs (Intel Xeon).", "Our DFT code, HSE06 single point with band energies (20 atoms, 12 k-points, bands at 3 k-points): 85 s on 16 vCPUs (Intel Xeon).", "Our DFT code, r²SCAN DFPT Γ-point phonons, permittivity and Born charges with their ground state (20 atoms, 24 k-points, 96-point k-mesh for the field's response in a reduced basis): 10 min on 16 vCPUs (Intel Xeon).", "pydefect, finite-size charge corrections, 31 runs: 2 to 4 s each on 4 vCPUs, summing to 77 s.", "Its runs, timed or not, include those on the perfect crystal, and the semilocal search for the defect's structures."]}}